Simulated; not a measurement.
{"formula": "MgAu6In", "space_group": "Amm2", "property": "Bader charges", "method": {"name": "r²SCAN, with Bader's analysis of the density", "program": "our DFT code", "known_error": "In our tests on over 100 crystals, our DFT code's and VASP's mean charges of an element differed by 0.01 e in the median, and by about 0.3 e at most, in perchlorates, where our DFT code's match a calculation with all the electrons."}, "notes": ["A Bader charge is not an oxidation state: in a salt it's usually smaller, and in an alloy it also counts how the atoms share the space.", "Our own script averages the atoms' charges, and gives any maximum of the density on a bond between two like atoms of a non-metal or metalloid to those atoms.", "Electrons between the atoms, as in an electride, count as an atom's unless the density has a maximum there.", "The values leave out spin–orbit coupling."], "values": {"mean_charges_e": {"Mg": 1.65, "Au": -0.44, "In": 0.98}, "mean_basin_volumes_Å3": {"Mg": 5.7, "Au": 20.4, "In": 14.8}}, "structure": {"cell": {"a": 4.813, "b": 5.827, "c": 10.175}, "sites": [["Mg", "2a", 0, 0, 0], ["Au", "2a", 0, 0, 0.499], ["Au", "2b", 0.5, 0, 0.1643], ["Au", "4d", 0, 0.2492, 0.2501], ["Au", "4e", 0.5, 0.247, 0.9174], ["In", "2b", 0.5, 0, 0.666]], "relaxed_in": "r²SCAN", "starting_structure": "a calculated one from the Alexandria database"}, "ground_state": {"method": "r²SCAN", "program": "our DFT code", "energy_above_hull_meV_per_atom": 16, "magnetic_order": "none"}, "notes_on_the_results": {"notes": ["The remaining notes are on the crystal's structure and ground state.", "The crystal's structure is within 0.1 Å of space group P-6m2."]}, "run_times": {"this_property": ["Our DFT code, r²SCAN single point with Bader charges (8 atoms, 640 k-points): 47 s on 4 vCPUs (AMD EPYC)."]}}